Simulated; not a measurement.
{"formula": "CsRbRuO4", "space_group": "P2_1/m", "property": "refractive index and optical absorption", "method": {"name": "r²SCAN by independent particles, moved to HSE06's gap, without excitons, local fields, phonons or spin–orbit coupling", "program": "dft", "known_error": "We have no test on magnets, and in our tests on 54 other crystals with direct gaps over 1.2 eV, it missed the refractive index measured below the gap by 3% on average."}, "notes": ["In a magnet one shift for all transitions is crude, and those within an ion's own shell, which colour many such crystals, are missing.", "The onsets share the error of HSE06's gap. In our one test on a magnet of a 4d or 5d metal HSE06's gap was about 2 eV wider than the measured one, and in 44 magnetic insulators of 3d metals it missed by 0.7 eV on average.", "The remaining notes are on the crystal's structure and ground state.", "r²SCAN can choose the wrong magnetic order, or give one to a crystal that really has none."], "caution": "The crystal's structure or ground state is in some doubt; see the notes after the results.", "values": {"refractive_index_at_long_wavelengths": 1.85, "electronic_permittivity": 3.41, "refractive_index_at_589_nm": 1.91, "refractive_index_at_589_nm_by_polarisation": {"nearly perpendicular to the ab plane": 1.87, "at 5° from a": 1.92, "nearly perpendicular to the ac plane": 1.94}, "birefringence_at_long_wavelengths": 0.053, "birefringence_at_589_nm": 0.067, "abbe_number": null, "onset_of_direct_absorption_at_1_per_μm_eV": 2.77, "onset_above_band_gap_eV": 0.06, "onset_of_direct_absorption_at_10_per_μm_eV": 3.59, "direct_absorption_at_589_nm_per_μm": 0, "efficiency_of_an_ideal_solar_cell_0.5_μm_thick_by_direct_absorption_percent": 3.9}, "structure": {"cell": {"a": 5.786, "b": 6.291, "c": 8.424, "beta": 106.17}, "sites": [["Cs", "2e", 0.1581, 0.25, 0.1243], ["Rb", "2e", 0.792, 0.25, 0.4852], ["Ru", "2e", 0.4006, 0.25, 0.7448], ["O", "2e", 0.3086, 0.25, 0.5219], ["O", "2e", 0.7188, 0.25, 0.8047], ["O", "4f", 0.276, 0.0172, 0.8038]], "relaxed_in": "r²SCAN", "starting_structure": "a calculated one from the Alexandria database"}, "ground_state": {"method": "r²SCAN", "program": "dft", "energy_above_hull_meV_per_atom": 19, "magnetic_order": "antiferromagnetic"}, "notes_on_the_results": {"notes": ["Every transition is moved up by 1.33 eV, which makes the least direct gap 2.74 eV, as in HSE06. The band gap in HSE06 is 2.71 eV, and without phonons nothing is absorbed between the two.", "The transition across r²SCAN's least direct gap is forbidden or nearly so: its Kane energy 2|p|²/m is under 0.01 eV. No transition at that point up to 3.0 eV higher has a mean Kane energy of 1 eV.", "The polarisations' onsets lie close together: their spread, from where one reaches 1 per μm to where all do, is 0.06 eV.", "Up to 10 eV, the mean ε₂, smoothed by 0.1 eV, has 8 peaks, of which the lowest in energy and the most prominent are 0.40 at 2.9 eV, 4.8 at 5.0 eV, 5.4 at 7.2 eV and 5.3 at 8.0 eV.", "The mean index rises by 0.0664 from 656 to 486 nm, for an Abbe number of 13.7, which doesn't count, since the crystal absorbs at or near those wavelengths.", "Sunlight (AM1.5G) offers 3.9 mA/cm² above the band gap of 2.71 eV, of which a film 500 nm thick on a mirror, with no reflection at its front, absorbs 1.8. With only the radiative loss of a perfect absorber with that gap, a film's efficiency would be 3.9%.", "The remaining notes are on the crystal's structure and ground state.", "Without a U, the gap in r²SCAN of a compound with moments on an open d shell can be several times too narrow.", "The ground state leaves out spin–orbit coupling, which is strong on Ru, and can change or remove the moments, and with them the order and any gap."]}, "run_times": {"this_property": ["HSE06 single point with band energies (28 atoms, 12 k-points, bands at 8 k-points, spin-polarised): 99 s on 16 vCPUs (Intel Xeon).", "r²SCAN single point with independent-particle optics (28 atoms, 80 k-points, 40-point k-mesh for the optics, 248 bands, k·p interpolation between the k-points, spin-polarised): 3.6 min on 16 vCPUs (Intel Xeon).", "r²SCAN single point with independent-particle optics (28 atoms, 80 k-points, 1 k-point for the optics, 60 empty bands, spin-polarised): 2.2 min on 16 vCPUs (Intel Xeon).", "Together these used 2.0 vCPU-hours."]}}